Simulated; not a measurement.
{"formula": "ZrNbSnC", "space_group": "P-3m1", "property": "electric field gradients and quadrupole couplings", "method": {"name": "r²SCAN", "program": "dft", "known_error": "In our tests on 74 crystals, 83 quadrupole couplings of various elements lay typically 10% from the measured ones, and within 25% four times in five, though small ones can be far off."}, "notes": ["The gradients are for atoms at rest. Vzz is the tensor's principal value of largest size. A coupling is the size of eQVzz/h, for the isotope's tabulated quadrupole moment Q (Stone, IAEA, INDC(NDS)-0833, 2021). A site's number counts its element's sites in the structure's order.", "Spin–orbit coupling is left out, which can move the gradients at and beside Sn. In our tests it moved some heavy elements' by next to nothing, and Bi's in Bi₂Se₃ by over half."], "caution": "Some of these results are doubtful; see the notes after them.", "structure": {"cell": {"a": 3.325, "c": 14.165}, "sites": [["Zr", "2d", "1/3", "2/3", 0.0894], ["Nb", "2d", "1/3", "2/3", 0.4215], ["Sn", "2d", "1/3", "2/3", 0.7398], ["C", "1a", 0, 0, 0], ["C", "1b", 0, 0, 0.5]], "relaxed_in": "r²SCAN", "starting_structure": "a calculated one from the Open Quantum Materials Database"}, "values": {"sites": {"Zr": {"Vzz_1e21_V_per_m2": 3.87, "asymmetry": 0.0, "isotope": "91Zr", "quadrupole_coupling_size_MHz": 16.5, "highest_NQR_line_MHz": 4.94}, "Nb": {"Vzz_1e21_V_per_m2": 0.86, "asymmetry": 0.0, "Vzz_axis": "along c", "isotope": "93Nb", "quadrupole_coupling_size_MHz": 6.65, "highest_NQR_line_MHz": 1.11}, "Sn": {"Vzz_1e21_V_per_m2": -28.0, "asymmetry": 0.0}, "C1": {"Vzz_1e21_V_per_m2": 0.2, "asymmetry": 0.0}, "C2": {"Vzz_1e21_V_per_m2": -0.02}}}, "ground_state": {"method": "r²SCAN", "program": "dft", "energy_above_hull_meV_per_atom": 4, "magnetic_order": "none"}, "notes_on_the_results": {"notes": ["By Löwdin's projections, Nb's d orbitals hold 4.19 electrons, and dxy + dx²−y² − (dxz + dyz)/2 − dz² is −0.08, with z along the axis of Vzz. These counts move charge from anions to cations, so they compare only between sites with like neighbours, and to about 0.03 electron. A positive imbalance makes Vzz more positive, but uneven p orbitals, which aren't counted, often outweigh it.", "At Zr, Sn, C1 and C2, a coarser mesh of k-points may change the gradient by up to a quarter, or by 0.04 × 10²¹ V/m² where it is small.", "At C2 the asymmetry comes out as 0.00. Only Vzz is given as a value, and it shows only that the gradient is near zero, since in a metal so small a one may be mostly the k-mesh's noise."]}, "run_times": {"this_property": ["r²SCAN single point with electric field gradients, 2 runs (8 atoms): 8 s (1,805 k-points) and 18 s (3,042 k-points) on 16 vCPUs (AMD EPYC).", "r²SCAN single point (8 atoms, 900 k-points): 21 s on 4 vCPUs (AMD EPYC).", "Together these used 8.3 vCPU-minutes."]}}